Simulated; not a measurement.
{"compound": "Ti2(C8H13O3)2(OiPr)6", "formula": "C34H68O12Ti2", "g_per_mol": 764.6, "ligands_with_charges_guessed_from_their_bond_lengths": {"C8H13O3": "CC([O-])=CC(=O)OC(C)(C)C, bound by 2 O in the start", "OiPr": "CC(C)[O-], bound 4 by 1 O, 2 by 1 O to 2 metal atoms in the start"}, "crystal": "This packing is hypothetical. The start is the measured structure of Zr2(C8H13O3)2(OiPr)6 (at 213 K, Patil et al., 2003, doi:10.1039/b304419j; COD 7204674), with its Zr replaced by Ti. A real crystal of the compound, if there is one, may pack or join in another way, which would probably make it less volatile. As it's used here, it's in P-1 and is made of molecules, with 2 C34H68O12Ti2 in a primitive cell.", "method": "Plane-wave PAW DFT in VASP 6.6.1, at 520 eV, without spin–orbit coupling. rev-vdW-DF2 relaxed the crystal, with its cell and in its starting symmetry unless a mode at Γ proved clearly unstable, and the free molecule. r²SCAN-D4, r²SCAN+rVV10 and, in all but the dearest crystals, PBE0-D4 are single points on those structures. The compound is taken to stay this crystal and to evaporate whole: melting, other crystal forms, the loss of a ligand and decomposition weren't calculated, so a value doesn't show that it can be sublimed. Each molecule is in a cube that keeps it over 9 Å from its images, with a dipole correction. The crystal's k-mesh is 2×2×1 for its energies, in a primitive cell of 10.7×12.9×15.7 Å, and repeats over at least 10.5 Å for its relaxation. PBE0's exact exchange is cut off at 7 Å in both phases. No other size of molecule was tried in the vapour. Its vibrations weren't calculated, so it has no vapour pressure, and the crystal's stability is untested.", "known_errors": ["In a check against measurements, rev-vdW-DF2 met our marks for enthalpies and temperatures, but missed our mark for changes between like compounds. They're mostly halides, carbonyls, cyclopentadienyls and β-diketonates, with no amide or alkoxide. Some vibrations, single points and gases' shapes were redone after its first scores.", "On 69 measured crystals the enthalpy's mean error was 13% in rev-vdW-DF2, 13% in r²SCAN-D4, 19% in r²SCAN+rVV10 and 11% in PBE0-D4, with biases of +8%, +3%, +17% and +3%. Part of that is the measurements', as two of one compound differ by 13% on average, in the 39 that have several. In rev-vdW-DF2 the change between 92 like pairs was off by 14 kJ/mol (81% of its mean size), with the right sign in 40 of the 53 changes of 10 kJ/mol or more.", "On 29, the kelvins at which a measured pressure is reached were off by 8%, 12%, 8% and 12%, in that order of methods, and the pressures by a mean 1.0, 1.6, 1.0 and 1.7 powers of ten. For the 16 metal-organics, hypothetical packings included, log10 of the calculated pressure over the measured one averaged +1.2, +1.9, +0.1 and +2.4, and 9 M(acac)3's entropies of sublimation were 12 to 20% too high, which r²SCAN+rVV10's high enthalpies offset.", "Hypothetical packings were off by 24% in 25 enthalpies and 15% in 6 temperatures, in rev-vdW-DF2. The worst temperature, ZrBr4's, was off by -44%.", "A second DFT program, our DFT code, repeated 44 early crystals' static energies on the same structures. It differed by a mean 1.5% in r²SCAN+rVV10, but was always lower in rev-vdW-DF2: by 4 to 7% for compounds with carbon, and by up to 18% for halides.", "In small crystals, 680 eV (six tested) or finer grids (five) moved the static energies by 0.6% at most. Another 3 Å on the least vacuum and the mesh's least repeat (eleven) moved them by up to 0.3%, or 2% in SbI3. A larger cell for the vibrations moved six crystals' entropies by up to 1.6%, and their lowest optical modes by up to 7%, but in 39 whose first cell had forces of over 0.04 eV/Å it moved the entropy by up to 6%, and in 17 of those a low mode by 10 to 58%. ", "For a random 30 early molecules of over 35 atoms, a longer search of the gas's shapes, from another seed, gained at most 0.6 kJ/mol (0.3% of the static energy). "], "spin": {"net_unpaired_electrons": "0", "about": "No other spin of the crystal's own molecule was calculated. The monomer's spin was chosen separately."}, "sublimation": [{"change": "Ti2(C8H13O3)2(OiPr)6, crystal → Ti2(C8H13O3)2(OiPr)6, gas", "static_energy_kJ_per_mol": {"rev-vdW-DF2": 166.2, "r²SCAN-D4": 138.6, "r²SCAN+rVV10": 170.2, "PBE0-D4": 133.2, "range": "37.0 kJ/mol, 24% of their mean size"}, "enthalpy_at_298_K_kJ_per_mol_guessed_as_2RT_less": {"rev-vdW-DF2": 161.2, "r²SCAN-D4": 133.7, "r²SCAN+rVV10": 165.3, "PBE0-D4": 128.3, "range": "37.0 kJ/mol, 25% of their mean size"}}, {"change": "1/2 Ti2(C8H13O3)2(OiPr)6, crystal → TiC17H34O6 (the monomer), gas", "static_energy_kJ_per_mol": {"rev-vdW-DF2": 135.9, "r²SCAN-D4": 122.9, "r²SCAN+rVV10": 147.7, "PBE0-D4": 107.6, "range": "40.1 kJ/mol, 31% of their mean size"}, "enthalpy_at_298_K_kJ_per_mol_guessed_as_2RT_less": {"rev-vdW-DF2": 130.9, "r²SCAN-D4": 118.0, "r²SCAN+rVV10": 142.7, "PBE0-D4": 102.7, "range": "40.0 kJ/mol, 32% of their mean size"}}], "parts_of_the_first_static_energy_kJ_per_mol": {"parting_the_rigid_molecules_in_rev-vdW-DF2": 188.3, "their_relaxing_in_the_gas_in_rev-vdW-DF2": -22.1, "the_D4_term_of_r²SCAN-D4": 115.4, "the_D4_term_of_PBE0-D4": 175.8}, "in_rev-vdW-DF2": {"mean_bonds_Å": {"relaxed_crystal": {"Ti–O": 1.982, "Ti to Ti (bridged, and perhaps no bond)": 3.254}, "gas": {"Ti–O": 1.984, "Ti to Ti (bridged, and perhaps no bond)": 3.215}}, "crystal": {"density_g_per_cm3": 1.218, "short_contacts_between_molecules_Å": {"C···H": 2.62, "O···H": 2.45, "H···H": 2.19}, "space_group": "P-1", "hall_symbol": "-P 1", "cell_Å_and_degrees": [10.669, 12.858, 15.748, 74.809, 89.332, 89.742], "fractional_sites": "Ti 0.4103 0.5469 0.0663; Ti 0.9348 0.9090 0.4611; O 0.3519 0.8797 0.0721; O 0.4100 0.7061 0.0814; O 0.3046 0.6203 0.9596; O 0.2654 0.5068 0.1276; O 0.5164 0.5200 0.1592; O 0.4417 0.4149 0.0272; O 0.8413 0.9605 0.1873; O 0.9121 0.9217 0.3276; O 0.7834 0.0161 0.4357; O 0.8238 0.7995 0.4970; O 0.0759 0.8309 0.4587; O 0.9570 0.9477 0.5730; C 0.3463 0.7889 0.0440; C 0.2655 0.7976 0.9720; C 0.2487 0.7120 0.9342; C 0.1592 0.7241 0.8590; C 0.0549 0.5718 0.0900; C 0.1319 0.5193 0.2476; C 0.7161 0.5087 0.2278; C 0.5132 0.5063 0.3144; C 0.2655 0.2932 0.0452; C 0.4209 0.2812 0.1697; C 0.3931 0.8088 0.2314; C 0.5706 0.8761 0.1212; C 0.4103 0.0039 0.1505; C 0.1396 0.4974 0.1570; C 0.5815 0.5499 0.2262; C 0.4007 0.3071 0.0706; C 0.4339 0.8886 0.1455; C 0.8337 0.9707 0.2707; C 0.7354 0.0377 0.2854; C 0.7152 0.0557 0.3683; C 0.6042 0.1223 0.3830; C 0.6131 0.7829 0.4476; C 0.7603 0.6229 0.4908; C 0.1562 0.6781 0.5670; C 0.1401 0.6784 0.4068; C 0.7448 0.9467 0.6362; C 0.9027 0.7983 0.6980; C 0.8946 0.8921 0.0669; C 0.8959 0.7673 0.2189; C 0.0629 0.9122 0.1710; C 0.7198 0.7299 0.5078; C 0.1628 0.7460 0.4717; C 0.8826 0.9174 0.6529; C 0.9268 0.8807 0.1631; H 0.2176 0.8740 0.9449; H 0.2116 0.7242 0.7981; H 0.1047 0.7990 0.8474; H 0.0955 0.6543 0.8727; H 0.0808 0.6567 0.0824; H 0.0649 0.5546 0.0254; H 0.9559 0.5604 0.1112; H 0.1938 0.4637 0.2940; H 0.0352 0.5086 0.2740; H 0.1619 0.6025 0.2431; H 0.7170 0.4199 0.2475; H 0.7732 0.5380 0.2747; H 0.7584 0.5356 0.1617; H 0.5110 0.4174 0.3314; H 0.4159 0.5360 0.3106; H 0.5612 0.5318 0.3673; H 0.2032 0.3497 0.0670; H 0.2331 0.2102 0.0752; H 0.2582 0.3094 0.9731; H 0.5192 0.2969 0.1828; H 0.3996 0.1958 0.1999; H 0.3607 0.3311 0.2005; H 0.2952 0.8238 0.2473; H 0.4520 0.8206 0.2852; H 0.4026 0.7251 0.2279; H 0.5907 0.7948 0.1144; H 0.6306 0.8922 0.1727; H 0.5948 0.9359 0.0592; H 0.4403 0.0620 0.0891; H 0.4646 0.0189 0.2051; H 0.3102 0.0168 0.1623; H 0.1103 0.4127 0.1638; H 0.5830 0.6393 0.2106; H 0.4604 0.2522 0.0443; H 0.6750 0.0753 0.2305; H 0.5292 0.0677 0.4173; H 0.5659 0.1722 0.3211; H 0.6306 0.1735 0.4260; H 0.5853 0.8597 0.4608; H 0.5306 0.7293 0.4579; H 0.6435 0.7992 0.3782; H 0.7903 0.6357 0.4216; H 0.6819 0.5650 0.5043; H 0.8391 0.5876 0.5333; H 0.1702 0.7290 0.6125; H 0.2286 0.6146 0.5793; H 0.0633 0.6396 0.5811; H 0.0486 0.6374 0.4204; H 0.2139 0.6169 0.4121; H 0.1401 0.7297 0.3389; H 0.6941 0.9313 0.6995; H 0.7018 0.8984 0.5961; H 0.7350 0.0324 0.6012; H 0.8649 0.7473 0.6581; H 0.8554 0.7772 0.7629; H 0.0035 0.7810 0.7076; H 0.7985 0.8653 0.0605; H 0.9594 0.8425 0.0389; H 0.9032 0.9765 0.0284; H 0.9201 0.7565 0.2882; H 0.9493 0.7085 0.1932; H 0.7955 0.7503 0.2142; H 0.0774 0.9978 0.1364; H 0.1246 0.8640 0.1395; H 0.0898 0.8993 0.2401; H 0.6873 0.7145 0.5774; H 0.2581 0.7822 0.4585; H 0.9195 0.9652 0.6959"}, "gas": {"Ti2(C8H13O3)2(OiPr)6": {"search": "The learned potential OrbMol-v2 relaxed 56 shaken starts, with any groups turned, and no other isomer tried. DFT relaxed the shape that it has in the crystal's start, and the potential's lowest. The second ended lower, by 13.3 kJ/mol.", "ligand_atoms_at_bonding_distance": "Ti has 6 O (×2)", "dipole_D": 0.7, "structure_Å": "Ti -1.161 1.130 0.045; Ti 1.146 -1.109 -0.029; O -3.239 2.103 -3.640; O 3.423 -2.148 3.517; O -2.078 1.935 -1.687; O 2.143 -1.920 1.648; O -2.485 -0.378 -0.349; O 2.415 0.450 0.397; O -2.437 1.820 1.163; O -0.100 2.627 0.028; O 2.356 -1.809 -1.178; O 0.033 -2.574 0.069; O -0.161 -0.058 1.249; O 0.145 0.076 -1.243; C -2.855 1.409 -2.543; C 2.952 -1.409 2.486; C -3.401 0.106 -2.478; C 3.436 -0.082 2.464; C -3.197 -0.711 -1.368; C 3.135 0.779 1.409; C -3.836 -2.073 -1.290; C 3.666 2.188 1.396; C -4.630 2.588 0.521; C -4.018 2.172 2.939; C 0.804 4.735 -0.694; C -0.325 4.465 1.561; C 4.726 -1.348 -1.022; C 3.840 -3.622 -1.707; C -0.793 -4.727 0.749; C -0.066 -4.274 -1.633; C -1.779 -1.161 2.722; C -0.296 0.757 3.532; C 1.846 1.174 -2.636; C 0.360 -0.689 -3.543; C -3.431 4.401 -2.777; C -1.335 3.646 -4.000; C -3.524 3.808 -5.216; C 3.505 -4.411 2.539; C 1.537 -3.677 3.971; C 3.822 -3.929 4.982; C -3.816 1.733 1.490; C -0.296 4.030 0.097; C 3.616 -2.111 -1.743; C 0.175 -3.967 -0.155; C -0.434 -0.453 2.616; C 0.483 0.493 -2.589; C -2.852 3.514 -3.877; C 3.040 -3.564 3.723; H -4.037 -0.225 -3.296; H 4.085 0.242 3.274; H -3.045 -2.825 -1.149; H -4.423 -2.314 -2.186; H -4.487 -2.121 -0.402; H 2.811 2.883 1.377; H 4.301 2.407 2.265; H 4.238 2.357 0.470; H -4.301 3.638 0.574; H -4.508 2.232 -0.511; H -5.700 2.543 0.781; H -3.426 1.551 3.626; H -5.079 2.086 3.221; H -3.708 3.222 3.062; H 1.789 4.516 -0.251; H 0.652 5.826 -0.685; H 0.815 4.393 -1.739; H 0.640 4.235 2.042; H -1.120 3.928 2.098; H -0.508 5.548 1.643; H 4.770 -1.650 0.036; H 4.545 -0.265 -1.063; H 5.699 -1.564 -1.490; H 4.791 -3.881 -2.199; H 3.881 -3.972 -0.663; H 3.025 -4.151 -2.222; H -1.832 -4.449 0.508; H -0.682 -5.815 0.614; H -0.611 -4.486 1.806; H -1.098 -4.004 -1.912; H 0.623 -3.694 -2.261; H 0.082 -5.347 -1.839; H -1.896 -1.579 3.736; H -1.830 -1.978 1.988; H -2.612 -0.471 2.530; H 0.710 1.193 3.436; H -0.446 0.454 4.581; H -1.040 1.525 3.276; H 2.658 0.459 -2.443; H 1.999 1.617 -3.635; H 1.898 1.969 -1.879; H -0.643 -1.136 -3.468; H 0.515 -0.352 -4.581; H 1.109 -1.460 -3.308; H -4.518 4.244 -2.693; H -3.255 5.458 -3.032; H -2.965 4.192 -1.807; H -0.948 2.926 -4.737; H -0.836 3.479 -3.039; H -1.090 4.661 -4.353; H -3.135 3.139 -5.997; H -3.326 4.848 -5.513; H -4.612 3.664 -5.142; H 4.575 -4.239 2.345; H 3.367 -5.477 2.778; H 2.934 -4.177 1.632; H 0.962 -3.440 3.069; H 1.298 -4.707 4.282; H 1.233 -2.996 4.782; H 3.520 -3.285 5.822; H 3.626 -4.976 5.254; H 4.902 -3.803 4.816; H -4.130 0.674 1.378; H -1.278 4.268 -0.363; H 3.585 -1.782 -2.804; H 1.214 -4.264 0.103; H 0.349 -1.182 2.876; H -0.273 1.243 -2.864"}, "TiC17H34O6 (the monomer)": {"search": "The learned potential OrbMol-v2 relaxed 48 shaken starts, with its groups turned and its ligands swung about the metal. DFT relaxed the shape that it has in the crystal's start, and the potential's lowest. The second ended lower, by 1.1 kJ/mol.", "net_unpaired_electrons": 0, "ligand_atoms_at_bonding_distance": "Ti has 5 O", "dipole_D": 1.07, "structure_Å": "Ti -0.298 0.393 0.400; O 1.209 -1.706 -3.029; O 0.613 -0.733 -1.073; O -1.426 0.958 -1.164; O 1.332 1.145 0.763; O -0.630 -1.142 1.334; O -1.325 1.523 1.390; C 0.431 -0.877 -2.316; C -0.577 -0.206 -3.058; C -1.448 0.671 -2.437; C -2.519 1.378 -3.219; C 3.078 2.686 1.316; C 2.102 1.117 3.052; C -0.387 -2.371 3.382; C -2.633 -2.118 2.234; C -1.838 3.863 1.582; C -3.447 2.069 2.374; C 3.350 -1.526 -1.805; C 1.735 -3.440 -1.346; C 2.885 -3.251 -3.572; C 1.829 1.967 1.815; C -1.292 -1.464 2.554; C -2.388 2.458 1.347; C 2.310 -2.481 -2.387; H -0.653 -0.398 -4.125; H -3.505 1.129 -2.796; H -2.502 1.110 -4.283; H -2.389 2.467 -3.114; H 3.862 1.954 1.066; H 2.849 3.271 0.413; H 3.468 3.369 2.087; H 1.177 0.634 3.399; H 2.499 1.737 3.872; H 2.839 0.332 2.816; H 0.578 -1.881 3.575; H -0.197 -3.311 2.841; H -0.858 -2.612 4.349; H -2.473 -3.049 1.667; H -3.253 -1.443 1.626; H -3.181 -2.359 3.159; H -1.383 3.931 2.583; H -2.643 4.611 1.512; H -1.071 4.104 0.832; H -3.019 2.093 3.389; H -3.820 1.052 2.178; H -4.299 2.765 2.337; H 3.675 -0.805 -2.570; H 4.231 -2.109 -1.491; H 2.963 -0.977 -0.938; H 1.336 -2.908 -0.474; H 2.533 -4.121 -1.011; H 0.934 -4.050 -1.792; H 2.119 -3.900 -4.021; H 3.724 -3.878 -3.236; H 3.252 -2.558 -4.343; H 1.048 2.715 2.061; H -1.474 -0.520 3.107; H -2.827 2.408 0.329"}}}, "run_times": ["r²SCAN single point on a molecule, to choose its spin, in VASP (116 atoms): 172 s on 32 vCPUs (AMD EPYC).", "rev-vdW-DF2 relaxation of a crystal and its cell in VASP (232 atoms): 2,110 s on 32 vCPUs (AMD EPYC).", "single points on a crystal, up to r²SCAN+rVV10, in VASP (232 atoms): 1,430 s on 32 vCPUs (AMD EPYC).", "single points on a crystal, up to PBE0, in VASP (232 atoms): 7,182 s on 32 vCPUs (AMD EPYC).", "rev-vdW-DF2 single point on a molecule in its crystal's shape, in VASP, 2 runs (116 atoms): 297 to 363 s each on 32 vCPUs (AMD EPYC).", "a search of a molecule's shapes, with the learned potential OrbMol-v2, 4 runs (58 to 116 atoms): 130 to 1,265 s each on 8 vCPUs (AMD EPYC, Intel Xeon).", "rev-vdW-DF2 relaxation of a molecule in VASP, 2 runs (116 atoms): 2,557 to 2,980 s each on 32 vCPUs (AMD EPYC).", "single points on a molecule, up to r²SCAN+rVV10, in VASP (116 atoms): 1,048 s on 32 vCPUs (Intel Xeon).", "single points on a molecule, up to PBE0, in VASP (116 atoms): 2,074 s on 32 vCPUs (AMD EPYC).", "r²SCAN single point on a molecule, to choose its spin, in VASP, 2 runs (58 atoms): 104 to 592 s each on 16 vCPUs (AMD EPYC).", "rev-vdW-DF2 relaxation of a molecule in VASP, 2 runs (58 atoms): 1,514 to 4,166 s each on 16 vCPUs (AMD EPYC).", "single points on a molecule, up to r²SCAN+rVV10, in VASP (58 atoms): 754 s on 16 vCPUs (Intel Xeon).", "single points on a molecule, up to PBE0, in VASP (58 atoms): 697 s on 16 vCPUs (AMD EPYC)."]}